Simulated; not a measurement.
{"formula": "C18H12Br5Fe2N6S6", "space_group": "R3", "property": "electric field gradients and quadrupole couplings", "method": {"name": "r²SCAN+rVV10", "program": "dft", "known_error": "In our tests on 74 crystals, none a known magnet or with a U, 83 quadrupole couplings lay typically 10% from the measured ones, but small ones can be far off, and in four salts with nearly degenerate d orbitals Fe's Mössbauer splittings were mostly 1.6 to 3 times too large."}, "notes": ["The gradients are for atoms at rest. Vzz is the tensor's principal value of largest size. A coupling is the size of eQVzz/h, for the isotope's tabulated quadrupole moment Q (Stone, IAEA, INDC(NDS)-0833, 2021). A site's number counts its element's sites in the structure's order.", "The gradients are those of the magnetic state, whose order, uneven filling of the orbitals or slight distortion can give a site a gradient or an asymmetry that the structure's symmetry forbids. Where it makes a site's atoms differ, the largest is given. An NQR line leaves out the hyperfine field of that order, which would split it.", "Our tests had no ²H, and no ¹⁴N in a molecule. Where water or a CH₃, NH₃ or NH₄ group turns, a measured coupling is an average, and can be far smaller.", "The remaining notes are on the crystal's structure and ground state.", "Without a U, the gap in r²SCAN+rVV10 of a compound with moments on an open d shell can be several times too narrow.", "r²SCAN+rVV10 can choose the wrong magnetic order, or give one to a crystal that really has none."], "caution": "The crystal's structure or ground state is in some doubt; see the notes after the results.", "structure": {"cell": {"a": 11.999, "c": 17.601}, "sites": [["Fe", "3a", 0, 0, 0.0009], ["Fe", "3a", 0, 0, 0.3571], ["C", "9b", 0.0038, 0.1733, 0.4819], ["C", "9b", 0.0446, 0.7085, 0.2706], ["C", "9b", 0.055, 0.8045, 0.3171], ["C", "9b", 0.066, 0.5402, 0.0527], ["C", "9b", 0.1702, 0.3745, 0.4276], ["C", "9b", 0.195, 0.1126, 0.232], ["N", "9b", 0.0449, 0.1531, 0.4171], ["N", "9b", 0.1417, 0.1233, 0.2948], ["H", "9b", 0.0145, 0.7728, 0.6104], ["H", "9b", 0.165, 0.0671, 0.5174], ["H", "9b", 0.1665, 0.0228, 0.2032], ["H", "9b", 0.1929, 0.098, 0.7474], ["S", "9b", 0.0019, 0.4146, 0.1751], ["S", "9b", 0.0779, 0.7243, 0.864], ["Br", "3a", 0, 0, 0.6458], ["Br", "3a", 0, 0, 0.8677], ["Br", "9b", 0.0399, 0.2021, 0.0426]], "relaxed_in": "r²SCAN+rVV10", "starting_structure": "a measured one from the Crystallography Open Database"}, "values": {"sites": {"Fe1": {"Vzz_1e21_V_per_m2": 0.57, "asymmetry": 0.0}, "Fe2": {"Vzz_1e21_V_per_m2": -0.56, "asymmetry": 0.0}, "C1": {"Vzz_1e21_V_per_m2": -2.26, "asymmetry": 0.11}, "C2": {"Vzz_1e21_V_per_m2": -2.25, "asymmetry": 0.21}, "C3": {"Vzz_1e21_V_per_m2": -1.77, "asymmetry": 0.05}, "C4": {"Vzz_1e21_V_per_m2": -1.76, "asymmetry": 0.12}, "C5": {"Vzz_1e21_V_per_m2": -2.56, "asymmetry": 0.11}, "C6": {"Vzz_1e21_V_per_m2": -2.07, "asymmetry": 0.03}, "N1": {"Vzz_1e21_V_per_m2": -4.84, "asymmetry": 0.3, "isotope": "14N", "quadrupole_coupling_size_MHz": 2.39, "highest_NQR_line_MHz": 1.98}, "N2": {"Vzz_1e21_V_per_m2": -4.86, "asymmetry": 0.3, "isotope": "14N", "quadrupole_coupling_size_MHz": 2.4, "highest_NQR_line_MHz": 1.98}, "H1": {"Vzz_1e21_V_per_m2": 2.79, "asymmetry": 0.08, "isotope": "2H", "quadrupole_coupling_size_MHz": 0.193, "highest_NQR_line_MHz": 0.149}, "H2": {"Vzz_1e21_V_per_m2": 2.87, "asymmetry": 0.11, "isotope": "2H", "quadrupole_coupling_size_MHz": 0.198, "highest_NQR_line_MHz": 0.154}, "H3": {"Vzz_1e21_V_per_m2": 2.86, "asymmetry": 0.09, "isotope": "2H", "quadrupole_coupling_size_MHz": 0.198, "highest_NQR_line_MHz": 0.153}, "H4": {"Vzz_1e21_V_per_m2": 2.74, "asymmetry": 0.08, "isotope": "2H", "quadrupole_coupling_size_MHz": 0.189, "highest_NQR_line_MHz": 0.146}, "S1": {"Vzz_1e21_V_per_m2": 15.7, "asymmetry": 0.31, "isotope": "33S", "quadrupole_coupling_size_MHz": 26.4, "highest_NQR_line_MHz": 13.4}, "S2": {"Vzz_1e21_V_per_m2": 15.6, "asymmetry": 0.26, "isotope": "33S", "quadrupole_coupling_size_MHz": 26.2, "highest_NQR_line_MHz": 13.3}, "Br1": {"Vzz_1e21_V_per_m2": 0.026, "asymmetry": 0.0, "Vzz_axis": "along c", "isotope": "79Br", "quadrupole_coupling_size_MHz": 0.194, "highest_NQR_line_MHz": 0.097}, "Br2": {"Vzz_1e21_V_per_m2": 19.0, "asymmetry": 0.0, "Vzz_axis": "along c (towards a neighbouring Fe)", "isotope": "79Br", "quadrupole_coupling_size_MHz": 142, "highest_NQR_line_MHz": 70.8}, "Br3": {"Vzz_1e21_V_per_m2": 19.4, "asymmetry": 0.07, "Vzz_axis": "towards a neighbouring Fe", "isotope": "79Br", "quadrupole_coupling_size_MHz": 145, "highest_NQR_line_MHz": 72.3}}}, "ground_state": {"method": "r²SCAN+rVV10", "program": "dft", "energy_above_hull_meV_per_atom": 238, "magnetic_order": "ferromagnetic", "kind_of_order_is_decided_in_this_method": false}, "notes_on_the_results": {"notes": ["By Löwdin's projections, Br1's p orbital along the axis of Vzz holds 1.90 electrons, and the two across it 1.92 each on average; Br2's p orbital along the axis of Vzz holds 1.72 electrons, and the two across it 1.90 each on average; Br3's p orbital along the axis of Vzz holds 1.73 electrons, and the two across it 1.91 each on average. These counts move charge from anions to cations, so they compare only between sites with like neighbours, and to about 0.03 electron. In our tests an imbalance of under 0.2 electron followed the gradient poorly.", "The remaining notes are on the crystal's structure and ground state.", "The magnetic order is undecided, since the lowest states are too close to rank with confidence. The spins lie 9.1 Å or more apart and hardly couple, so they would be paramagnetic at all but the lowest temperatures."]}, "run_times": {"this_property": ["r²SCAN+rVV10 single point with electric field gradients (49 atoms, 4×4×4 k-mesh, spin-polarised): 98 s on 16 vCPUs (AMD EPYC).", "r²SCAN+rVV10 single point (49 atoms, 4×4×4 k-mesh, spin-polarised): 94 s on 16 vCPUs (AMD EPYC).", "Together these used 51 vCPU-minutes."]}}